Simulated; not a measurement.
{"formula": "Ba3Lu2O6", "space_group": "I4/mmm", "property": "surface energy and band edges", "of": {"face": "(1 0 1)", "termination": "LuO, with O at 0.44 Å beneath it as cut"}, "method": {"name": "r²SCAN on a slab, with HSE06 for the band edges that are marked so", "program": "dft", "known_error": "In our tests on ten faces, ionisation energies were on average 0.4 eV off in HSE06 and 0.8 in r²SCAN, and up to 1.1 and 1.7 too low (MgO), and seven faces' affinities 0.3 and 0.4 eV off on average, and up to 0.9 and 1.2; the surface energy is untested."}, "notes": ["The cut breaks 17.0 Ba–O (2.80 to 3.06 Å) and 4.3 Lu–O (2.18 Å) bonds per nm², for the two new faces together.", "The slab is bare and stoichiometric. A learned potential (PET-OMat) chose its cut and starting positions, from which r²SCAN relaxed it, with its middle held. A reconstruction may have been missed.", "The remaining notes are on the crystal's structure and ground state.", "The gap in r²SCAN is typically 20 to 30% too narrow, by our tests."], "structure": {"cell": {"a": 4.296, "c": 21.443}, "sites": [["Ba", "2a", 0, 0, 0], ["Ba", "4e", 0, 0, 0.1825], ["Lu", "4e", 0, 0, 0.3982], ["O", "4e", 0, 0, 0.3021], ["O", "8g", 0, 0.5, 0.0838]], "relaxed_in": "r²SCAN", "starting_structure": "a calculated one, made by putting other elements into a structure from the Materials Project or the Crystallography Open Database and relaxing it with the learned potential PET-OMat", "slab": {"atoms": 55, "thickness_A": 21.1, "surface_cell": {"a": 4.3, "b": 11.14, "gamma": 101.1}}}, "values": {"surface_energy_J_per_m2": 0.75, "ionisation_energy_eV": 4.08, "electron_affinity_eV": 1.33, "ionisation_energy_hse06_eV": 4.8, "electron_affinity_hse06_eV": 0.93, "gap_at_face_eV": 2.75, "tensile_surface_stress_averaged_over_directions_N_per_m": 1.4, "outer_atoms_move_out_from_slab_middle_A": {"Lu": -0.18, "O": 0.01}}, "ground_state": {"method": "r²SCAN", "program": "dft", "energy_above_hull_meV_per_atom": 16, "magnetic_order": "none"}, "run_times": {"this_property": ["The learned potential PET-OMat, first guess at the structure, which DFT may not use (11 atoms): 10 s on 4 vCPUs (AMD EPYC).", "The learned potential PET-OMat, screening and relaxations of candidate slabs, 3 runs (at most 128 atoms): from 46 s (1 face) to 3.6 min (13 faces) on 16 vCPUs, summing to 5.7 min.", "r²SCAN relaxation in a fixed cell (11 atoms, 16 k-points, cell with vacuum, 4 steps): 5 s on 4 vCPUs (AMD EPYC 9R45).", "r²SCAN single point, 3 runs (11 atoms): from 7 s (60 k-points) to 13 s (75 k-points) on 4 vCPUs (Intel Xeon), summing to 29 s.", "r²SCAN relaxation in a fixed cell (22 atoms, 16 k-points, cell with vacuum, 3 steps): 21 s on 4 vCPUs (AMD EPYC).", "r²SCAN relaxation in a fixed cell, 6 runs (8 k-points, cell with vacuum): from 25 s (33 atoms, 5 steps) to 56 s (55 atoms, 7 steps) on 16 vCPUs (AMD EPYC), summing to 4.3 min.", "r²SCAN single point, 7 runs: from 7 s (11 atoms, 9 k-points, cell with vacuum) to 57 s (33 atoms, 10 k-points, cell with vacuum) on 4 vCPUs (AMD EPYC), summing to 3.1 min.", "r²SCAN single point, 5 runs (10 k-points, cell with vacuum): from 18 s (33 atoms) to 38 s (55 atoms) on 16 vCPUs (AMD EPYC), summing to 2.2 min.", "r²SCAN single point with band energies, 4 runs (cell with vacuum): from 16 s (22 atoms, 25 k-points, bands at 23 k-points) to 76 s (55 atoms, 10 k-points, bands at 24 k-points) on 16 vCPUs (AMD EPYC), summing to 3.6 min.", "r²SCAN single point with band energies, 2 runs (11 atoms, bands at 1 k-point): 6 s (49 k-points) and 9 s (64 k-points) on 4 vCPUs.", "HSE06 single point with band energies (11 atoms, 64 k-points, bands at 1 k-point): 15 s on 16 vCPUs (AMD EPYC).", "HSE06 single point, 4 runs (cell with vacuum): from 9 s (11 atoms, 9 k-points) to 72 s (33 atoms, 9 k-points) on 16 vCPUs (AMD EPYC), summing to 2.6 min.", "Together these used 5.3 vCPU-hours.", "These runs were for 4 cuts of its faces together."]}}